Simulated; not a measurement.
{"formula": "BaGaGeH", "space_group": "P3m1", "property": "refractive index and optical absorption", "method": {"name": "r²SCAN by independent particles, moved to HSE06's gap, without excitons, local fields, phonons or spin–orbit coupling", "program": "dft", "known_error": "In our tests on 54 crystals with direct gaps over 1.2 eV, it missed the refractive index measured below the gap by 3% on average, while Abbe numbers were about a quarter too high, and absorption near the edge was often only half the measured."}, "caution": "Some of these results are doubtful; see the notes after them.", "structure": {"cell": {"a": 4.326, "c": 5.252}, "sites": [["Ba", "1a", 0, 0, 0], ["Ga", "1b", "1/3", "2/3", 0.4523], ["Ge", "1c", "2/3", "1/3", 0.5525], ["H", "1b", "1/3", "2/3", 0.1246]], "relaxed_in": "r²SCAN", "starting_structure": "a calculated one from the Materials Project"}, "values": {"refractive_index_at_long_wavelengths": 3.74, "electronic_permittivity": 14.0, "refractive_index_at_589_nm": 4.22, "refractive_index_at_589_nm_by_polarisation": {"across c": 4.39, "along c": 3.87}, "birefringence_at_long_wavelengths": 0.754, "birefringence_at_589_nm": 0.521, "abbe_number": null, "onset_of_direct_absorption_at_1_per_μm_eV": 0.9, "onset_above_band_gap_eV": 0.03, "onset_of_direct_absorption_at_10_per_μm_eV": 1.48, "direct_absorption_at_589_nm_per_μm": 23, "efficiency_of_an_ideal_solar_cell_0.5_μm_thick_by_direct_absorption_percent": 27.6}, "ground_state": {"method": "r²SCAN", "program": "dft", "energy_above_hull_meV_per_atom": 0, "magnetic_order": "none"}, "notes_on_the_results": {"notes": ["Every transition is moved up by 0.30 eV, which makes the least direct gap 0.87 eV, as in HSE06. That is also its band gap.", "The transition across r²SCAN's least direct gap, at A, is allowed: its Kane energy 2|p|²/m is 13.51 eV, as a mean over polarisations (19 across c and 2.1 along c). That is summed over the 3 transitions within about 0.03 eV of the lowest.", "Some polarisation reaches 1 per μm at 0.89 eV, and at 1.53 eV all of them do, a spread of 0.64 eV. By axis, it is first reached at 0.89 eV across c and 1.53 eV along c.", "Up to 8 eV, the mean ε₂, smoothed, has a peak of 21 at 2.9 eV.", "Light of 589 nm lies above the direct gap, so the index there is the real part of a complex one, which we haven't tested and which can change fast with the wavelength. The mean index rises by 0.4690 from 656 to 486 nm, for an Abbe number of 6.9, which doesn't count, since the crystal absorbs at or near those wavelengths.", "Sunlight (AM1.5G) offers 52.1 mA/cm² above the band gap of 0.87 eV, of which a film 500 nm thick on a mirror, with no reflection at its front, absorbs 51.1. With only the radiative loss of a perfect absorber with that gap, a film's efficiency would be 27.6%.", "Spin–orbit coupling, which is left out, narrows the band gap by 0.07 eV, and may move the onsets by as much.", "The onsets share the error of HSE06's gap. In our tests on 27 semiconductors to which it gave under 1 eV, HSE06 missed the measured gap by 0.2 eV on average.", "The remaining notes are on the crystal's structure and ground state.", "At its size, the gap in r²SCAN is typically 20 to 40% too narrow, by our tests, and can be under half the real one."]}, "run_times": {"this_property": ["HSE06 single point with band energies (4 atoms, 240 k-points, bands at 3 k-points): 18 s on 16 vCPUs (AMD EPYC).", "r²SCAN single point with independent-particle optics, 2 runs (4 atoms, 448 k-points): 9 s (1 k-point for the optics, 12 empty bands) and 2.9 min (22 empty bands) on 4 vCPUs (AMD EPYC).", "Together these used 17 vCPU-minutes."]}}